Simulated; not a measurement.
{"formula": "CrNi3Rh12", "space_group": "P4/mmm", "property": "Bader charges", "method": {"name": "r²SCAN, with Bader's analysis of the density", "program": "our DFT code", "known_error": "In our tests on over 100 crystals, our DFT code's and VASP's mean charges of an element differed by 0.01 e in the median, and by about 0.3 e at most, in perchlorates, where our DFT code's match a calculation with all the electrons."}, "notes": ["Sites are numbered by element in the order of the structure's list, and are given only where an element's atoms differ by 0.05 e or more.", "A Bader charge is not an oxidation state: in a salt it's usually smaller, and in an alloy it also counts how the atoms share the space.", "Our own script averages the atoms' charges, and gives any maximum of the density on a bond between two like atoms of a non-metal or metalloid to those atoms.", "Electrons between the atoms, as in an electride, count as an atom's unless the density has a maximum there.", "The remaining notes are on the crystal's structure and ground state.", "r²SCAN puts the magnetic metals Cr, Fe and Co too low in energy beside many of their compounds, so one that has been made can seem unstable, most of all where that element is among its competing phases.", "r²SCAN can give a metal moments that are too large, or that the real one lacks, and can choose the wrong order."], "values": {"mean_charges_e": {"Cr": 1.04, "Ni": 0.27, "Rh": -0.15}, "charges_of_unlike_sites_e": {"Rh1": -0.31, "Rh2": -0.09, "Rh3": -0.11, "Rh4": -0.22, "Rh5": -0.09}, "mean_basin_volumes_Å3": {"Cr": 9.4, "Ni": 10.4, "Rh": 14.3}}, "structure": {"cell": {"a": 3.756, "c": 15.012}, "sites": [["Cr", "1a", 0, 0, 0], ["Ni", "1b", 0, 0, 0.5], ["Ni", "2g", 0, 0, 0.2522], ["Rh", "1c", 0.5, 0.5, 0], ["Rh", "1d", 0.5, 0.5, 0.5], ["Rh", "2h", 0.5, 0.5, 0.2504], ["Rh", "4i", 0, 0.5, 0.1261], ["Rh", "4i", 0, 0.5, 0.3756]], "relaxed_in": "r²SCAN", "starting_structure": "a calculated one from the Alexandria database"}, "ground_state": {"method": "r²SCAN", "program": "our DFT code", "energy_above_hull_meV_per_atom": 13, "magnetic_order": "ferrimagnetic"}, "run_times": {"this_property": ["Our DFT code, r²SCAN single point with Bader charges (16 atoms, 972 k-points, spin-polarised): 61 s on 16 vCPUs (AMD EPYC)."]}}